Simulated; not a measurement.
{"formula": "LiF", "space_group": "Fm-3m", "property": "the optical frequencies, with the atoms that move in each", "method": {"name": "lattice dynamics at Γ, starting from the crystal as relaxed in vdW-DF3-opt2", "program": "VASP 6.6.1", "run_in": "vdW-DF3-opt2", "as_run": ["VASP calculated the vibrations at Γ from displacements in vdW-DF3-opt2, for the relaxed crystal."], "in_general": "The harmonic frequencies at the zone centre of the primitive cell are calculated in the ground state's own method and magnetic order, for a metal or an insulator. They leave out the longitudinal shift, anharmonicity and the rest of the zone, so they can't show that a crystal is stable. Against 15 or more crystals' measurements, r²SCAN's and HSE06's highest frequency was typically 2 or 3% off, more if soft. Our DFT code gives the force constants, or VASP the forces on displaced atoms, from which our own scripts take them. The scripts impose the crystal's symmetry and the acoustic sum rule, and find the modes."}, "notes": ["VASP calculated the vibrations at Γ from displacements in vdW-DF3-opt2, for the relaxed crystal."], "structure": {"cell": {"a": 4.014}, "sites": [["Li", "4a", 0, 0, 0], ["F", "4b", 0.5, 0.5, 0.5]], "relaxed_in": "vdW-DF3-opt2", "starting_structure": "a measured one from the Crystallography Open Database"}, "values": {"lowest_optical_vibration_at_Γ_in_cm⁻¹": 305, "highest_vibration_at_Γ_without_the_longitudinal_shift_in_cm⁻¹": 305}, "notes_on_the_results": {"notes": ["Optical vibrations at Γ in cm⁻¹: 305 (×3). Its kinetic energy is 73% Li and 27% F. In a polar crystal these are the transverse frequencies.", "Each element's frequency in cm⁻¹, if one of its atoms moved in every primitive cell, all in step, with the other atoms held, as a root mean square over sites and directions: Li 261 and F 158. That leaves out the forces between an atom and its own copies, the nearest 2.8 Å away, so an atom that moved alone could be far faster. The root mean square of all the frequencies at Γ, with the three acoustic ones as zero, is 216 cm⁻¹."]}, "run_times": {"this_calculation": ["VASP, vdW-DF3-opt2 forces in one displaced cell for Γ phonons, 2 runs (2 atoms, 8×8×8 k-mesh): 9 to 16 s each on 16 vCPUs (AMD EPYC)."]}}